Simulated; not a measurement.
{"film": "amorphous In–Ga–Zn oxide (In:Ga:Zn = 4:2:3)", "defect": "one F in place of an O", "series": "F atoms in place of O in amorphous In–Ga–Zn oxide (In:Ga:Zn = 4:2:3), from site to site", "method": "Plane-wave PAW DFT in our DFT code, at the one k-point (¼, ¼, ¼) and at the film's own fixed lattice. r²SCAN found the structures, with the middle of a smooth cutoff at 330 eV in the searches and then at 540 eV. HSE06, DD-PBE0 and HISS are single points at those structures, at 510 eV. DD-PBE0 has 1/ε∞ = 0.267 of exact exchange, by the film's calculated ε∞, and HISS is a double range-separated hybrid. An even number of electrons was relaxed without spin, and then tested for a lower magnetic state in r²SCAN, but not in the hybrids. \"HSE06, relaxed\" is no single point, but has each structure converged again in HSE06. At each charge DFT relaxed starting structures about the site. Where a first round of those gave a form of the wanted sort, with an even number of electrons, a learned potential proposed more. The lowest form of that sort was taken, which needn't be the lowest in the cell. Where hops were searched, it then settled, step by step, into any lower minimum that it reaches with its charge kept, either over less than 0.2 eV or, if that minimum is no hop away, by a way no higher than its lowest hop. The film wasn't annealed about it. At +1 it's the ion F⁻ at the chosen O's site, or within 2.5 Å of it. At −1, r²SCAN searched for a form that traps two further electrons on metals, of which one lies within 4.2 Å of that site or of the ion. Where there is none, or the level (+1/−1) lies over the conduction edge, it's a shallow donor as far as this search shows, and any such trap is at most metastable. Its starts had the ion at or beside its site, so that form and level are for an ion that has had no time to diffuse away. Parting into a neutral vacancy and a distant ion is often lower, and is estimated apart, where both were calculated. That adds the vacancy's formation energy to that of the added ion that is its cell's lowest in r²SCAN, with no interaction or barrier. Charge 0 wasn't searched, since all three traps of one electron that we tested gave it to the band in a larger cell. A formation energy has the Fermi level at the same method's conduction edge, counts F from ½F₂ and O from ½O₂ at rest, and has Kumagai and Oba's correction for a charge's images. A level (q/q′) is the Fermi level at which those charges' lowest forms tie. Unless they say otherwise, levels are counted from the same method's conduction edge in the perfect cell, with its atoms at rest, so a positive one is in the band. The valence edge is that cell's highest filled level, and a level under it means that the holes would rather be in the band. Two charges' forms may lie at different places, and what is calculated from both then includes the energy of that move. The edges are from a 2×2×2 mesh through Γ. Electrons that spread over more than a quarter of the atoms are the band's, and give no value. Atoms' charges and spins, lengths and harmonic wavenumbers are r²SCAN's, the last with all but the defect's own atoms held. A free energy adds the ideal gases, those atoms' modes and an O₂'s spin states, less the chosen O's three modes for each O of the film that those atoms include or replace, and no other change in the film's vibrations or edges. To see whether the glass itself had relaxed, each of r²SCAN's forms was undone and relaxed, which can miss a gain. A form one hop away wasn't, and may include one. It's the end of a hop that was recorded, and others may end lower. In, Ga and Zn count as bonded to O, F or N within 2.65, 2.35 and 2.5 Å, and to Cl within 0.35 more. Two anions are bonded within 2.1 Å, or 2.3 with Cl. A metal's count of O leaves out an added O₂. Its bond to O is broken or made if it passes that length by 0.15 Å on both sides. Coordinates are in Å from the middle of the defect's anions, or from the O that has most of a lone hole, as are a form's distances to the chosen site and to other forms. The film's change leaves out any atom that is added or taken out, with its bonds.", "film's_making": "The film is modelled by 6 cubic, periodic and stoichiometric cells of 168 atoms, with no surface and no hydrogen of their own. A learned potential cooled each from a melt, at 10 K/ps from 1,900 to 700 K, at no pressure. 2 more of this film's cells were dropped for beginning to crystallise. r²SCAN relaxed the cells to zero pressure, though a cube keeps a shear stress of about 1 GPa, and aged them: it put a vacancy (neutral, and +2) or a proton at each O, or a hydride beside each metal atom, relaxed, undid that and relaxed again, and kept any form that was over 0.04 eV lower with no O–O or metal–metal bond. A wider search can still find lower ones. A sputtered or ALD film isn't made so, and its structure may differ.", "known_errors": "At 30 sites of ten such defects in three compositions, r²SCAN's search was repeated with up to twice the starts and other random shakes. Of their 55 forms, 51 kept their energy within 0.05 eV. The other four differed by 0.3 to 0.5 eV (20 to 35% of r²SCAN's mean gap), two each way, so a search can miss a lower form. The two that fell were among the five traps beside F or Cl, so the level (+1/−1) may well be too high, there by 0.15 eV. In cells four times as large, relaxed again in r²SCAN at the lower cutoff and with no new search, 55 formation energies moved by 0.13 eV, and 39 levels by 0.12 (root mean squares; both about 9% of that gap). Those of charged added O, of two holes and of two trapped electrons moved by up to 0.5. At the same structures, 16 r²SCAN levels differed in VASP by 0.04 eV, and 47 formation energies by 0.08 (root mean squares; 3 and 6% of that gap). From each method's conduction edge, 27 two-electron levels of added O, and of N, F or Cl in an O's place, lay on average 0.60 eV higher in r²SCAN than in the RPA with G₀W₀'s edge, and 0.42 higher in HSE06 (20 and 14% of G₀W₀'s gap). DD-PBE0's and HISS's differed from the RPA's by 2 and 4% of it (root mean squares).", "lab_check": "No energy or level of this defect in an amorphous film was compared with a measurement, so those and their trends with composition are unchecked. In crystals, the enthalpies of making ZnF₂ and GaF₃ from their metals' oxides and F₂, with O₂ given off, were compared with measured ones, at 298 K and with r²SCAN's harmonic modes. HSE06's were 2.5% off (0.05 eV for each F; a root mean square), within our bar of 0.2 eV, r²SCAN's and DD-PBE0's 3%, and HISS's 6%. In crystalline In₂O₃ and ZnO, r²SCAN's search found no form that traps further electrons. That agrees with measured films of In₂O₃ and (Mg,Zn)O, in which F is a shallow donor, though most of their F gives no carrier. HSE06's gap of amorphous InGaZnO₄ is 21% under measured ones, and DD-PBE0's and HISS's are 8 to 9% over.", "cell": {"atoms": "In32 Ga16 Zn24 O96", "side_Å": 12.91, "film's_density_g/cm³": 6.04}, "site": "cell 5, site 96 (In2Ga), an O that was chosen at random, apart from its cell's others", "that_O_in_the_perfect_film": {"its_metals_(and_how_many_O_each_has)": "Ga at 1.85 Å (4 O), In at 2.09 Å (6 O), In at 2.14 Å (6 O)", "Bader_charge_e": -1.31, "electron's_potential_energy_over_the_mean_at_O_eV": 0.22, "atoms_within_3.5_Å_of_it_xyz": "O 0.00 0.00 0.00; Ga 1.63 0.04 0.87; In -0.93 1.78 -0.56; In -0.63 -2.02 0.32; Zn -1.00 0.37 2.36; O 1.79 -1.77 1.15; O 0.98 0.79 2.49; O -2.22 1.40 1.10; O 2.44 -0.64 -1.43; O 0.21 -2.49 -1.73; O -2.41 0.65 -1.76; O -0.71 -1.64 2.49; O 0.69 2.24 -1.98; O 0.72 3.06 0.63; O 2.87 1.39 0.45; O -2.72 -1.74 0.32; In 1.74 0.57 -2.96"}, "cell's_gap_eV": {"r²SCAN": 1.12, "HSE06": 2.2, "DD-PBE0": 3.06, "HISS": 3.15, "HSE06, relaxed": 2.27}, "calculated_static_permittivity_in_the_correction": 13.1, "charges": [{"charge": "+1", "starting_structures": "23", "it_is": "a fluoride ion", "its_anions": [{"atom": "F", "its_metals_(and_how_many_O_each_has)": "Ga at 2.00 Å (4 O), In at 2.20 Å (5 O), In at 2.35 Å (5 O)", "Bader_charge_e": -0.8}], "from_the_chosen_site_Å": 0.21, "film's_change": {"furthest_move": "In by 0.53 Å", "move_over_0.5_Å": "1 In", "bonds_broken": "2 In–O", "bonds_made": "1 In–O and 2 Ga–O"}, "atoms_within_3.5_Å_xyz": "F 0.00 0.00 0.00; Ga 1.78 -0.07 0.91; In -1.01 1.92 -0.36; In -0.65 -2.17 0.62; O 1.52 -1.85 1.24; O 2.44 -0.63 -1.02; O 0.91 0.69 2.46; Zn -1.03 0.32 2.62; O -2.19 1.32 1.29; O 0.60 2.19 -1.78; O 0.17 -2.53 -1.47; O -2.43 0.67 -1.53; O 0.63 3.05 0.77; O 2.79 1.48 0.68; In 1.74 0.51 -2.69; O -2.71 -1.78 0.53; O -0.80 -1.69 2.73; O -0.18 -0.10 -3.30; Zn 2.12 -2.60 -0.87; Ga 2.09 2.71 -0.61", "its_own_atoms'_wavenumbers_cm⁻¹": [399, 277, 220], "formation_energy_eV": {"r²SCAN": -1.33, "HSE06": -1.07, "DD-PBE0": -0.71, "HISS": -0.67, "HSE06, relaxed": -1.04}, "of_which_the_images'_correction_in_r²SCAN_eV": 0.12, "to_add_for_a_free_energy_eV": {"against": "1 bar of F₂ and 0.2 bar of O₂", "100 °C": -0.06, "400 °C": -0.11}}, {"charge": "−1", "starting_structures": "42, of which 29 shared their charge with a band, or had no bond to hold it", "it_is": "a fluoride ion, with two electrons trapped near it", "its_anions": [{"atom": "F", "its_metals_(and_how_many_O_each_has)": "Ga at 2.01 Å (4 O), In at 2.30 Å (5 O), In at 2.32 Å (5 O)", "Bader_charge_e": -0.81}], "trapped_electrons": {"of_the_highest_filled_level": "In with 4 O has 17% (and gains 0.61 e), Ga with 3 O has 16% (and gains 0.51 e)", "closest_of_those_metals": "In–Ga at 2.56 Å, against 3.24 in the perfect film"}, "from_the_chosen_site_Å": 0.21, "film's_change": {"furthest_move": "O by 1.65 Å", "move_over_0.5_Å": "2 O, 1 Ga, 1 Zn and 1 In", "bonds_broken": "3 In–O, 1 Ga–O and 2 Zn–O", "bonds_made": "2 In–O, 1 Ga–O and 2 Zn–O"}, "atoms_within_3.5_Å_xyz": "F 0.00 0.00 0.00; Ga 1.80 -0.09 0.87; In -1.05 2.01 -0.35; In -0.64 -2.16 0.56; O 0.91 0.66 2.43; O 1.57 -1.87 1.29; O 2.52 -0.64 -0.92; Zn -1.04 0.29 2.60; O -2.17 1.38 1.35; O 0.28 -2.51 -1.45; O 0.53 2.21 -1.83; O -2.42 0.87 -1.44; O 2.71 1.54 0.66; O 0.57 3.06 0.75; O -2.73 -1.76 0.42; O -0.86 -1.73 2.65; In 1.74 0.47 -2.74; Ga 0.06 -1.45 -3.00; Ga 2.03 2.70 -0.68", "its_own_atoms'_wavenumbers_cm⁻¹": [363, 270, 223], "trapped_electrons'_Kohn–Sham_level_from_the_conduction_edge_eV": {"r²SCAN": -0.39, "HSE06": -1.06, "DD-PBE0": -1.85, "HISS": -1.64, "HSE06, relaxed": -1.12}, "formation_energy_eV": {"r²SCAN": 0.45, "HSE06": 0.28, "DD-PBE0": -0.09, "HISS": -0.03, "HSE06, relaxed": 0.25}, "of_which_the_images'_correction_in_r²SCAN_eV": 0.07, "to_add_for_a_free_energy_eV": {"against": "1 bar of F₂ and 0.2 bar of O₂", "100 °C": -0.07}}], "between_the_charges'_forms_in_r²SCAN_Å": {"+1 and −1": 0.1}, "levels_from_the_conduction_edge_eV": {"(+1/−1)": {"r²SCAN": 0.89, "HSE06": 0.68, "DD-PBE0": 0.31, "HISS": 0.32, "HSE06, relaxed": 0.64}}, "stablest_of_these_charges_at_the_conduction_edge,_before_any_hop": {"r²SCAN": "+1", "HSE06": "+1", "DD-PBE0": "+1", "HISS": "+1", "HSE06, relaxed": "+1"}, "those_methods_agree_on_it": true, "formation_energy_of_this_site's_bare_vacancy,_before_any_settling_elsewhere,_by_charge_eV": {"+2": {"r²SCAN": 3.2, "HSE06": 3.43, "DD-PBE0": 4.22, "HISS": 4.62, "HSE06, relaxed": 3.48}, "0": {"r²SCAN": 3.81, "HSE06": 3.54, "DD-PBE0": 3.59, "HISS": 3.96, "HSE06, relaxed": 3.52}}, "energy_of_filling_it_from_½F₂,_with_electrons_at_the_conduction_edge_eV": {"from charge 0 to +1": {"r²SCAN": -5.14, "HSE06": -4.61, "DD-PBE0": -4.3, "HISS": -4.63, "HSE06, relaxed": -4.56}, "from charge +2 to +1": {"r²SCAN": -4.53, "HSE06": -4.51, "DD-PBE0": -4.93, "HISS": -5.29, "HSE06, relaxed": -4.51}}, "if_it_parts_into_that_vacancy_and_a_distant_ion": {"added_ions_compared_in_this_cell": 2, "formation_energy_of_the_lowest_at_−1_eV": {"r²SCAN": -2.98, "HSE06": -2.93, "DD-PBE0": -3.33, "HISS": -3.56, "HSE06, relaxed": -2.96}, "its_sum_with_the_neutral_vacancy's_eV": {"r²SCAN": 0.83, "HSE06": 0.61, "DD-PBE0": 0.25, "HISS": 0.4, "HSE06, relaxed": 0.56}, "that_sum_over_the_searched_form_at_−1_eV": {"r²SCAN": 0.38, "HSE06": 0.33, "DD-PBE0": 0.34, "HISS": 0.44, "HSE06, relaxed": 0.31}, "level_(+1/−1)_with_that_sum,_from_the_conduction_edge_eV": {"r²SCAN": 1.08, "HSE06": 0.84, "DD-PBE0": 0.48, "HISS": 0.54, "HSE06, relaxed": 0.8}}, "notes": ["At charge −1, in r²SCAN, the highest filled level lies within 0.55 eV of the conduction edge, so in a larger cell the band may take its electrons.", "In r²SCAN, HSE06, DD-PBE0, HISS and relaxed HSE06 it's a shallow donor here, unless the ion can leave its site behind, and this form at −1 is at most metastable."], "note_on_the_runs": "A run of rough relaxations has up to four, with the time of all and the steps of the longest.", "run_times": ["rough r²SCAN relaxations of a search, in our DFT code, 28 runs (168 atoms): 198 to 3,182 s each on 4 vCPUs (AMD EPYC, Intel Xeon).", "relaxations with a learned potential, and not DFT (168 atoms): 7 s on one shared H100.", "r²SCAN relaxation and single point, in our DFT code, 4 runs (168 atoms): 198 to 533 s each on 8 vCPUs (AMD EPYC, Intel Xeon).", "single points in HSE06, DD-PBE0, HISS, with the search for lower states, in our DFT code, 2 runs (168 atoms): 42 to 62 s each on one H100.", "HSE06 relaxation and single point, in our DFT code, 2 runs (168 atoms): 25 to 33 s each on one H100.", "r²SCAN force constants by finite differences, in our DFT code, 3 runs (168 atoms): 210 to 543 s each on 8 vCPUs (AMD EPYC, Intel Xeon).", "the molecule F₂ in each method, with its modes, in our DFT code (2 atoms): 270 s on 8 vCPUs (AMD EPYC).", "the molecule O₂ in each method, in our DFT code (2 atoms): 291 s on 8 vCPUs (AMD EPYC).", "rough r²SCAN relaxations of a search, in our DFT code (168 atoms): 48 s on 8 vCPUs (AMD EPYC).", "single points in HSE06, DD-PBE0, HISS, with the search for lower states, in our DFT code (168 atoms): 76 s on one H200.", "HSE06 relaxation and single point, in our DFT code (168 atoms): 23 s on one H200.", "single points in r²SCAN, HSE06, DD-PBE0, HISS, with the search for lower states, in our DFT code (168 atoms): 124 s on one H200.", "single points in HSE06, with the search for lower states, in our DFT code (168 atoms): 43 s on one H200."]}